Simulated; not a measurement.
{"material": "amorphous Al₇₀Si₃₀ oxynitride with 25% N", "nominal_atomic_percent": {"Al": 28.38, "N": 14.86, "O": 44.59, "Si": 12.16}, "how_its_cells_were_made": "The learned potential PET-MAD-S 1.6 cooled 6 melts of about 101 atoms (starting temperature 3800 to 4100 K) at 83 to 90 K/ps, with its pressure corrected to DFT's, to 45% of their starting temperature, and then to 300 K in a few ps. VASP, in r²SCAN+rVV10 without spin, then relaxed each glass's atoms and volume at 0 K. Springs kept the hot anions from pairing. So fast a quench leaves more disorder than a real glass has, and the composition may really crystallise or unmix.", "cell": "Number 5 of 6. One cell's values scatter about the glass's.", "atoms_in_the_cell": {"Al": 29, "N": 15, "O": 45, "Si": 12}, "structure": {"method": "A learned potential's quench, last relaxed in r²SCAN+rVV10 by our DFT code.", "cubic_cell_side_angstrom": 10.616, "positions_angstrom": {"Al": [[1.45, 0.6, 9.05], [1.36, 1.41, 1.42], [9.1, 7.49, 7.46], [3.53, 0.86, 3.42], [6.58, 10.49, 3.25], [0.7, 9.02, 10.36], [10.12, 8.36, 2.04], [2.48, 3.07, 9.71], [3.21, 3.8, 2.1], [6.36, 4.0, 1.68], [4.77, 9.03, 6.55], [0.64, 10.49, 4.01], [2.72, 8.56, 4.18], [10.44, 7.71, 4.89], [6.72, 0.61, 5.93], [8.7, 3.31, 2.48], [7.37, 8.36, 1.65], [1.41, 5.53, 4.07], [3.54, 8.48, 9.53], [9.87, 10.2, 6.72], [9.73, 4.82, 6.18], [0.12, 2.35, 4.76], [4.34, 5.4, 10.29], [5.85, 6.92, 7.8], [7.37, 6.5, 9.88], [0.82, 4.54, 1.05], [7.51, 2.96, 4.75], [10.25, 2.38, 7.95], [7.07, 1.03, 0.55]], "N": [[1.93, 3.09, 0.91], [2.44, 10.31, 4.26], [3.71, 4.2, 9.09], [9.8, 4.54, 1.83], [1.04, 7.93, 1.15], [1.95, 9.32, 8.85], [2.26, 6.83, 7.33], [3.76, 2.78, 3.61], [4.15, 9.55, 0.29], [9.1, 6.05, 10.21], [0.08, 8.52, 6.62], [10.2, 9.09, 3.67], [8.7, 7.24, 2.12], [2.1, 5.45, 2.24], [4.81, 5.73, 6.88]], "O": [[9.97, 5.79, 7.66], [6.07, 3.68, 7.99], [1.48, 3.59, 4.59], [5.37, 1.41, 0.49], [5.74, 7.88, 1.87], [3.15, 1.26, 9.65], [10.43, 5.75, 4.88], [3.34, 8.02, 2.52], [1.17, 2.42, 8.78], [0.91, 0.28, 0.13], [9.61, 9.25, 0.26], [7.57, 2.57, 1.28], [0.57, 1.41, 3.0], [7.36, 2.12, 6.43], [1.52, 7.31, 4.29], [7.76, 0.31, 9.77], [7.58, 6.74, 8.1], [0.92, 5.01, 9.95], [3.76, 3.27, 6.44], [7.34, 10.27, 1.71], [10.4, 3.2, 6.39], [7.98, 4.36, 6.11], [10.42, 0.6, 8.06], [7.08, 3.92, 3.3], [10.56, 0.71, 5.44], [7.32, 8.29, 10.4], [8.65, 7.46, 5.65], [8.08, 10.05, 6.04], [7.04, 8.97, 3.95], [9.14, 2.74, 4.08], [5.16, 0.02, 6.22], [4.68, 4.41, 1.22], [3.84, 7.93, 5.45], [8.72, 3.13, 8.46], [7.2, 5.36, 0.94], [0.31, 7.53, 9.07], [4.68, 8.36, 8.18], [3.07, 0.89, 1.67], [4.86, 10.21, 2.89], [8.81, 9.05, 8.3], [6.77, 1.27, 4.25], [5.65, 6.25, 9.54], [3.05, 5.33, 4.97], [3.32, 6.88, 0.11], [6.29, 8.12, 6.33]], "Si": [[3.13, 3.6, 4.97], [8.82, 5.81, 1.25], [10.44, 5.96, 9.28], [3.42, 6.45, 6.24], [1.29, 8.08, 7.75], [8.37, 9.43, 9.8], [7.53, 8.58, 5.4], [4.53, 4.22, 7.63], [2.36, 7.01, 1.51], [7.53, 3.41, 7.43], [4.56, 8.93, 1.81], [3.99, 0.62, 0.3]]}}, "density": {"method": "The volume that VASP's r²SCAN+rVV10 gave after the learned potential's quench.", "known_error": "It was 4% from the measured density (root mean square) in 45 oxide glasses and dense films.", "g_per_cm3": 2.84}, "thermal_conductivity": {"method": "Calculated by the harmonic theory of Allen and Feldman, in r²SCAN+rVV10 without spin, by our plane-wave PAW DFT code. That relaxed the cell's atoms again at its volume, to 0.003 eV/Å, and found its force constants by perturbation theory, at 500 eV and Γ. They were interpolated to 4×4×4 wavevectors, with the long-ranged forces of the Born charges. A mode's diffusivity sums its couplings to the others by the heat flux, and we gave that sum's delta function a Gaussian's standard deviation of 1.6 meV, which is four spacings of the lower half of the modes. The modes have Bose–Einstein statistics, and the structure is frozen at every temperature. Anharmonicity, the long free paths of sound waves, any electrons' heat and a film's interfaces are left out.", "known_error": "It usually reads low, and it failed its check on films. For about 55 bulk oxide glasses at room temperature, it gave a median 0.8 of the measured value, and 0.65 to 1.1 for eight in ten. About a quarter of those were measured as diffusivities, which we multiplied by our own heat capacities. For 19 oxide and nitride films the median was 0.8 too, but that range was 0.5 to 1.6, and it predicted the changes between one laboratory's films no better than assuming none. In–Zn and In–Ga–Zn oxides read 0.45 to 0.75, and no oxide of Hf or Zr could be checked. Other temperatures are nearly unchecked, and the cold values can be much lower still, as Si₃N₄'s was at 100 K.", "cautions": ["Some of these results are doubtful; see the notes after them."], "at_300_k_w_per_m_k": 1.22, "along_x_y_and_z_at_300_k_w_per_m_k": [1.29, 1.22, 1.16], "by_temperature_w_per_m_k": {"100 K": 0.475, "150 K": 0.749, "200 K": 0.956, "250 K": 1.11, "300 K": 1.22, "400 K": 1.37, "500 K": 1.46, "600 K": 1.51}, "notes_on_the_results": {"cautions": ["In this cell, halving or doubling the Gaussian changes the value at 100 K by 11%."]}}, "dielectric_response": {"method": "Perturbation theory in r²SCAN+rVV10 by our DFT code, on a shifted 2×2×2 mesh, with the ions' part from the harmonic modes at Γ. One soft mode can dominate that part in a cell.", "known_error": "These weren't themselves checked against measurements. In 356 oxide cells both constants were a median 2% above those of a method in VASP, whose static constant erred by about 25% against measured oxides. That one was 1.6 to 1.8 times too high for five of nine films with much La or Zr, and only 0.4 to 0.6 of the four highest measured constants, those of Nb₂O₅, SrTa₂O₆, LaLuO₃ and a bismuth borate.", "electronic_dielectric_constant": 2.93, "static_dielectric_constant": 6.86, "mean_born_charges_e": {"Al": 2.69, "N": -2.14, "O": -1.85, "Si": 3.11}}, "run_times": ["r²SCAN+rVV10 relaxation, perturbation theory with a field and Allen–Feldman sums in our DFT code (101 atoms): 376 s on 16 vCPUs (AMD EPYC)."]}